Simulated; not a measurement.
{"formula": "Sc4RuTe", "space_group": "P2_1/m", "property": "electric field gradients and quadrupole couplings", "method": {"name": "r²SCAN", "program": "dft", "known_error": "In our tests on 74 crystals, 83 quadrupole couplings of various elements lay typically 10% from the measured ones, and within 25% four times in five, though small ones can be far off."}, "notes": ["The gradients are for atoms at rest. Vzz is the tensor's principal value of largest size. A coupling is the size of eQVzz/h, for the isotope's tabulated quadrupole moment Q (Stone, IAEA, INDC(NDS)-0833, 2021). A site's number counts its element's sites in the structure's order.", "Spin–orbit coupling is left out, which can move the gradients at and beside Te. In our tests it moved some heavy elements' by next to nothing, and Bi's in Bi₂Se₃ by over half."], "caution": "Some of these results are doubtful; see the notes after them.", "structure": {"cell": {"a": 5.688, "b": 5.935, "c": 8.306, "beta": 109.02}, "sites": [["Sc", "2e", 0.1527, 0.25, 0.0581], ["Sc", "2e", 0.722, 0.25, 0.685], ["Sc", "4f", 0.2621, 0.5018, 0.7567], ["Ru", "2e", 0.6167, 0.25, 0.9618], ["Te", "2e", 0.2206, 0.25, 0.4275]], "relaxed_in": "r²SCAN", "starting_structure": "a calculated one from the Alexandria database"}, "values": {"sites": {"Sc1": {"Vzz_1e21_V_per_m2": -2.6, "asymmetry": 0.89, "Vzz_axis": "towards a neighbouring Ru", "isotope": "45Sc", "quadrupole_coupling_size_MHz": 13.9, "highest_NQR_line_MHz": 2.72}, "Sc2": {"Vzz_1e21_V_per_m2": 2.89, "asymmetry": 0.11, "Vzz_axis": "along b", "isotope": "45Sc", "quadrupole_coupling_size_MHz": 15.4, "highest_NQR_line_MHz": 3.29}, "Sc3": {"Vzz_1e21_V_per_m2": -0.85, "asymmetry": 0.95, "Vzz_axis": "at 34° to its shortest bond (to Ru)", "isotope": "45Sc", "quadrupole_coupling_size_MHz": 4.51, "highest_NQR_line_MHz": 0.873}, "Ru": {"Vzz_1e21_V_per_m2": 10.7, "asymmetry": 0.35, "isotope": "101Ru", "quadrupole_coupling_size_MHz": 119, "highest_NQR_line_MHz": 35.0}, "Te": {"Vzz_1e21_V_per_m2": 6.61, "asymmetry": 0.63}}}, "ground_state": {"method": "r²SCAN", "program": "dft", "energy_above_hull_meV_per_atom": 100, "magnetic_order": "none"}, "notes_on_the_results": {"notes": ["At Ru and Te, a coarser mesh of k-points may change the gradient by up to a quarter, or by 0.04 × 10²¹ V/m² where it is small.", "Where the asymmetry is near 1, Vzz's sign and axis say little."]}, "run_times": {"this_property": ["r²SCAN single point with electric field gradients, 2 runs (12 atoms): 11 s (350 k-points) and 30 s (704 k-points) on 16 vCPUs."]}}